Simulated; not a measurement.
{"formula": "RbLiYCl5", "space_group": "C2/c", "property": "relaxed structure and formation energy", "method": {"name": "r²SCAN+rVV10", "program": "dft"}, "notes": ["A learned potential took the relaxation's first steps, and DFT finished it. No distortion of lower symmetry was looked for, except any that an order of spins or orbitals brings, so the crystal may be unstable against one.", "The hull is built from a list of measured and predicted phases of these elements, in the same method. Most of those were relaxed by a learned potential and then loosely by DFT, which in a few left the potential's cell as it was.", "In our tests the cohesive energies of 22 transition metals missed by 0.4 eV per atom on average, and a compound carries its elements' errors in proportion.", "A label such as Cl1 counts that element's sites, in the structure's order.", "The formation energy is relative to bcc Rb, bcc Li, hcp Y (ferromagnetic in r²SCAN+rVV10, unlike the real metal; the moments lower that metal by about 40 meV per Y atom) and Cl₂ molecules.", "Our list of phases has no other structure of this formula, so none was compared.", "The gap of a halide in r²SCAN+rVV10 is typically 25 to 35% too narrow, by our tests."], "structure": {"cell": {"a": 8.616, "b": 11.894, "c": 9.748, "beta": 111.02}, "sites": [["Rb", "4e", 0, 0.3522, 0.25], ["Li", "4e", 0, 0.6877, 0.25], ["Y", "4a", 0, 0, 0], ["Cl", "4e", 0, 0.0826, 0.25], ["Cl", "8f", 0.1088, 0.1997, 0.6079], ["Cl", "8f", 0.1918, 0.4295, 0.9369]], "relaxed_in": "r²SCAN+rVV10", "before_relaxation": {"source": "a calculated one from the Alexandria database", "space_group": "C2/c", "cell": {"a": 9.021, "b": 12.19, "c": 10.098, "beta": 113.72}, "sites": [["Rb", "4e", 0, 0.3417, 0.25], ["Li", "4e", 0, 0.6901, 0.25], ["Y", "4a", 0, 0, 0], ["Cl", "4e", 0, 0.0719, 0.25], ["Cl", "8f", 0.0989, 0.1992, 0.6045], ["Cl", "8f", 0.1963, 0.4351, 0.9182]]}}, "values": {"formation_energy_eV_per_atom": -2.463, "energy_above_hull_meV_per_atom": 40, "cohesive_energy_eV_per_atom": 4.13, "band_gap_eV": 5.31, "gap_is_direct": true, "least_direct_gap_eV": 5.31, "density_g_per_cm3": 2.55, "volume_Å3_per_atom": 29.14, "magnetic_order": "none", "dimensions_of_bonding": 3, "is_polar": false, "nearest_neighbours_Å": {"Li–Cl": 2.35, "Y–Cl": 2.63, "Rb–Cl": 3.21}, "neighbours": {"Rb": "9 Cl (5 at 3.21 to 3.26 and 4 at 3.74 to 4.06 Å) and 1 Li at 3.99 Å", "Li": "4 Cl (2 at 2.35 and 2 at 2.41 Å) [LiCl₄ tetrahedron, angles 101 to 118°]", "Y": "6 Cl (4 at 2.63 and 2 at 2.64 Å) [YCl₆ octahedron, angles 85 to 95°]", "Cl1": "2 Y at 2.63 Å (136° apart) and 1 Rb at 3.21 Å", "Cl2": "1 Li at 2.35 Å, 1 Y at 2.63 Å and 2 Rb at 3.21 and 3.74 Å", "Cl3": "1 Li at 2.41 Å, 1 Y at 2.64 Å and 2 Rb at 3.26 and 4.06 Å"}, "lowest_mixture_of_other_formulas": [{"formula": "RbY2Cl7", "space_group": "Pnma", "share_of_atoms": 0.417, "formation_energy_eV_per_atom": -2.672, "structure_is_from": "the Materials Project"}, {"formula": "Rb2YCl5", "space_group": "Pnma", "share_of_atoms": 0.333, "formation_energy_eV_per_atom": -2.575, "structure_is_from": "Alexandria"}, {"formula": "LiCl", "space_group": "Fm-3m", "share_of_atoms": 0.25, "formation_energy_eV_per_atom": -2.126, "structure_is_from": "the Materials Project"}], "energy_above_that_mixture_meV_per_atom": 40}, "notes_on_the_results": {"notes": ["Through its 4 Cl, Li shares corners with 4 Y. Through its 6 Cl, Y shares corners with 4 Li and 2 Y (Y–Cl–Y 136°). That count leaves out Rb.", "No moments survive from a start with parallel spins.", "The band gap is direct, at Γ."], "on_the_method": {"known_error": "On compounds with a large volume per atom in our tests, it missed measured formation enthalpies by 0.06 eV per atom and volumes by 1.7% on average. Its competing phases and elements may have used any of our builds. Put on one zero, their energies agreed within 0.13 meV per atom in nine of ten, but about one magnetic run in fifty ended in another state."}}, "run_times": {"relaxation_and_ground_state": ["The learned potential PET-MAD, first guess at the structure, which DFT may not use (16 atoms): 13 s on 4 vCPUs (AMD EPYC).", "r²SCAN+rVV10 single point, 2 runs (16 atoms): 5 s (3×3×3 k-mesh, spin-polarised) and 6 s (100 k-points) on 16 vCPUs (AMD EPYC).", "r²SCAN+rVV10 relaxation (16 atoms, 3×3×3 k-mesh, 6 steps): 8 s on 16 vCPUs (AMD EPYC).", "r²SCAN+rVV10 single point with band energies (16 atoms, 3×3×3 k-mesh, bands at 55 k-points): 7 s on 16 vCPUs (AMD EPYC).", "r²SCAN+rVV10 single point with band energies (16 atoms, 3×3×3 k-mesh, bands at 5 k-points): 21 s on 4 vCPUs (Intel Xeon).", "Together these used 9.2 vCPU-minutes."]}}